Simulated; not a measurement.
{"formula": "CaAl2Si6O16·5H2O", "space_group": "P2_1", "property": "band gap", "method": {"name": "HSE06, without phonons or spin–orbit coupling, but for the values that name the coupling", "program": "dft"}, "notes": ["Coordinates of k are in the reciprocal axes of the conventional cell."], "values": {"band_gap_eV": 7.09, "gap_type": "indirect", "valence_top_at": "zone-boundary point k = (0, 0, 0.5)", "conduction_bottom_at": "Γ", "least_direct_gap_eV": 7.12, "least_direct_gap_at": "Γ", "band_gap_with_spin_orbit_eV": 7.09}, "structure": {"cell": {"a": 7.271, "b": 17.4, "c": 7.451, "beta": 105.41}, "sites": [["Ca", "2a", 0.1952, 0.0003, 0.1492], ["Al", "2a", 0.2587, 0.8751, 0.5638], ["Al", "2a", 0.407, 0.644, 0.7568], ["H", "2a", -0.0064, 0.6409, 0.703], ["H", "2a", 0.0143, 0.5823, 0.1941], ["H", "2a", 0.0689, 0.0075, 0.7424], ["H", "2a", 0.0373, 0.85, 0.9756], ["H", "2a", 0.1979, 0.1616, 0.2472], ["H", "2a", 0.1699, 0.8355, 0.1768], ["H", "2a", 0.2144, 0.4404, 0.8687], ["H", "2a", 0.2148, 0.5282, 0.8921], ["H", "2a", 0.4239, 0.9195, 0.9349], ["H", "2a", 0.4649, 0.0054, 0.9183], ["Si", "2a", 0.1328, 0.7135, 0.4001], ["Si", "2a", 0.1715, 0.3854, 0.4071], ["Si", "2a", 0.2833, 0.2688, 0.7383], ["Si", "2a", 0.3734, 0.3006, 0.159], ["Si", "2a", 0.3973, 0.6417, 0.1864], ["Si", "2a", 0.4805, 0.5132, 0.4812], ["O", "2a", 0.0498, 0.9018, 0.6192], ["O", "2a", 0.0874, 0.0448, 0.8425], ["O", "2a", 0.0983, 0.2144, 0.6739], ["O", "2a", 0.103, 0.1214, 0.24], ["O", "2a", 0.1307, 0.4844, 0.852], ["O", "2a", 0.1499, 0.8684, 0.0667], ["O", "2a", 0.1947, 0.3345, 0.2302], ["O", "2a", 0.1941, 0.6735, 0.6016], ["O", "2a", 0.2011, 0.6609, 0.2455], ["O", "2a", 0.2132, 0.7997, 0.403], ["O", "2a", 0.2756, 0.3377, 0.5926], ["O", "2a", 0.2805, 0.4669, 0.4137], ["O", "2a", 0.2961, 0.3112, 0.9341], ["O", "2a", 0.3391, 0.9552, 0.4619], ["O", "2a", 0.3589, 0.6217, 0.9696], ["O", "2a", 0.4092, 0.2116, 0.2125], ["O", "2a", 0.4379, 0.8513, 0.7625], ["O", "2a", 0.468, 0.216, 0.7534], ["O", "2a", 0.443, 0.9675, 0.0056], ["O", "2a", 0.4938, 0.566, 0.3032], ["O", "2a", 0.495, 0.5637, 0.6651]], "relaxed_in": "r²SCAN", "starting_structure": "a measured one from the Crystallography Open Database"}, "ground_state": {"method": "r²SCAN", "program": "dft", "energy_above_hull_meV_per_atom": 6, "band_gap_eV": 5.91, "magnetic_order": "none"}, "notes_on_the_results": {"notes": ["Spin–orbit coupling doesn't change the gap in r²SCAN on this structure, and so is taken not to change HSE06's."], "on_the_method": {"known_error": "In our tests on 19 crystals other than halides to which it gave over 6 eV, HSE06 missed the measured gap, mostly an edge of absorption, by 0.65 eV on average, and was usually too narrow."}}, "run_times": {"this_property": ["HSE06 single point with band energies (80 atoms, 10 k-points, bands at 6 k-points): 62 s on 32 vCPUs (AMD EPYC).", "r²SCAN+SOC single point with band energies (80 atoms, 12 k-points, with a search for the band edges over many further k-points): 7.0 min on 16 vCPUs (AMD EPYC).", "Together these used 2.4 vCPU-hours.", "Of these, the runs added for a study of the band edges with spin–orbit coupling (methods run: r²SCAN+SOC) used 1.9 vCPU-hours.", "A calculation may also rest on runs that weren't added for it."]}}